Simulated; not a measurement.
{"formula": "K2TlVCl6", "space_group": "P-1", "property": "Bader charges", "method": {"name": "r²SCAN+U+rVV10 (U = 1 eV on V), with Bader's analysis of the density", "program": "our DFT code", "known_error": "In our tests on over 100 crystals, our DFT code's and VASP's mean charges of an element differed by 0.01 e in the median, and by about 0.3 e at most, in perchlorates, where our DFT code's match a calculation with all the electrons."}, "notes": ["A Bader charge is not an oxidation state: in a salt it's usually smaller, and in an alloy it also counts how the atoms share the space.", "Our own script averages the atoms' charges, and gives any maximum of the density on a bond between two like atoms of a non-metal or metalloid to those atoms.", "The values leave out spin–orbit coupling.", "The remaining notes are on the crystal's structure and ground state.", "In our tests on five chlorides and bromides, the gap in r²SCAN with a U was up to 1.5 eV too narrow.", "r²SCAN+U+rVV10 can choose the wrong magnetic order, or give one to a crystal that really has none.", "With a U, an order of the d orbitals can distort a crystal far more than it really does."], "caution": "The crystal's structure or ground state is in some doubt; see the notes after the results.", "values": {"mean_charges_e": {"K": 0.88, "Tl": 0.75, "V": 1.79, "Cl": -0.72}, "mean_basin_volumes_Å3": {"K": 22.6, "Tl": 31.5, "V": 9.3, "Cl": 32.5}}, "structure": {"cell": {"a": 6.921, "b": 7.2, "c": 7.382, "alpha": 64.72, "beta": 64.28, "gamma": 64.22}, "sites": [["K", "2i", 0.263, 0.2535, 0.2711], ["Tl", "1a", 0, 0, 0], ["V", "1h", 0.5, 0.5, 0.5], ["Cl", "2i", 0.1846, 0.3681, 0.672], ["Cl", "2i", 0.2766, 0.8136, 0.6232], ["Cl", "2i", 0.3929, 0.686, 0.1833]], "relaxed_in": "r²SCAN+U+rVV10 (U = 1 eV on V)", "starting_structure": "a calculated one from the Alexandria database"}, "ground_state": {"method": "r²SCAN+U+rVV10", "program": "our DFT code", "energy_above_hull_meV_per_atom": 43, "magnetic_order": "antiferromagnetic", "kind_of_order_is_decided_in_this_method": false}, "notes_on_the_results": {"notes": ["The remaining notes are on the crystal's structure and ground state.", "The crystal's relaxation began in space group R-3 with 10 atoms in the primitive cell, and didn't keep that symmetry.", "The magnetic order is undecided, since the lowest states are too close to rank with confidence.", "The gap depends on the order: in r²SCAN+U+rVV10 and on the same k-points, another state, with a net moment of 2.0 μB per formula unit, has a gap that is 0.15 eV narrower."]}, "run_times": {"this_property": ["Our DFT code, r²SCAN+U+rVV10 single point with Bader charges (20 atoms, 72 k-points, spin-polarised): 89 s on 16 vCPUs (Intel Xeon)."]}}